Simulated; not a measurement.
{"title": "an adsorbed MoOF taking F from the terrace, and leaving as MoOF₂, on Mo(110) with 1 F on the cell's terrace", "sort": "a metal adatom's uptake of a ligand, and its desorption", "process": "chemical etching, by neutral molecules or atoms in a vacuum, with no ions, light or solvent", "equation": "*MoOF + *F → MoOF₂(g)", "notation": "A star marks an atom or group that is bound to the metal, and (g) one molecule in the gas. The adatom is written with every ligand that touches it, whether or not that also touches the terrace.", "surface": "Mo(110), with one Mo adatom as *MoOF, and 1 further F on the terrace in each cell (0.9 per nm²). A learned potential relaxed 240 arrangements, and DFT 3 of the lowest that have just those ligands on the adatom, a further F near it and a whole terrace. The lowest that kept those ligands and the terrace in DFT is used, and another form may be lower.", "series": [{"series": "A metal's adatom takes a ligand from the terrace and desorbs (the element that it takes: F; the atoms of that element that it already has: 1; its other ligands, which are O atoms: 1; the atoms of that element on the cell's terrace: 1)", "what_changes": "the metal and its face", "here": "Mo on Mo(110)"}, {"series": "A metal's adatom takes a ligand from the terrace and desorbs (the metal and its face: Mo on Mo(110); the atoms of that element that it already has: 1; its other ligands, which are O atoms: 1; the atoms of that element on the cell's terrace: 1)", "what_changes": "the element that it takes", "here": "F"}, {"series": "A metal's adatom takes a ligand from the terrace and desorbs (the metal and its face: Mo on Mo(110); the element that it takes: F; its other ligands, which are O atoms: 1; the atoms of that element on the cell's terrace: 1)", "what_changes": "the atoms of that element that it already has", "here": 1}, {"series": "A metal's adatom takes a ligand from the terrace and desorbs (the metal and its face: Mo on Mo(110); the element that it takes: F; the atoms of that element that it already has: 1; the atoms of that element on the cell's terrace: 1)", "what_changes": "its other ligands, which are O atoms", "here": 1}, {"series": "A metal's adatom takes a ligand from the terrace and desorbs (the metal and its face: Mo on Mo(110); the element that it takes: F; the atoms of that element that it already has: 1; its other ligands, which are O atoms: 1)", "what_changes": "the atoms of that element on the cell's terrace", "here": 1}], "method": {"slab": "The slab was cut from the bulk crystal, with 4 atomic layers. The lowest 2 are held at the bulk's places. For this record DFT relaxed all but the 32 held atoms of the slab's 68 (Mo₆₅OF₂), in a periodic cell of 10.89 by 10.89 Å at 109° (1.12 nm²) that is 22.5 Å high.", "dft": "Plane-wave PAW DFT in our DFT code, with a cutoff of 570 eV (around which the plane waves fade out), a 3×3 mesh of k-points centred on Γ, Gaussian smearing of 0.2 eV and a dipole correction. Each gas is one molecule in a box, at the same cutoff. Structures were converged on r²SCAN+rVV10's own forces, to 0.03 eV/Å unless a doubt says otherwise, by our optimiser, in which a learned potential only chooses the next point. Each energy is then a single point with a search for lower electronic states, magnetic ones included. The values in rev-vdW-DF2 and RPBE are such single points on r²SCAN+rVV10's structures, and not those methods' own minima or saddles. RPBE has no dispersion term, so can put a state that dispersion binds, as it does a large adsorbed molecule, far too high. VASP 6.6.1 repeated r²SCAN+rVV10's single points, with its own PAW datasets and a cutoff of 600 eV.", "search": "Paths were searched with the potential PET-MAD (PET-MAD-S 1.6, learned from r²SCAN without spin), with D3(BJ) added. From 2 choices of reacting atoms it relaxed 98 poses with the bonds half made, tried to climb from 8 of them to saddles, and drove the bonds from 10 other starts, and found 15 paths, repeats included. The choices were of these sorts: with F pulled along the terrace; with F pulled off the terrace. 2 of the lowest paths were then tried in DFT. The record gives the lowest, preferring those without side reactions. Each saddle has a negative curvature in DFT, and was followed down on both sides. A lower path, or another reaction altogether, may exist. Beside those counts, a second search from 23 new starts, with another learned potential, offered DFT one further path. A further search with the first potential set a terrace's F down all around the group, and pulled it in from 8 places where it came to rest. That gave no path, or none that looked clearly better, for DFT to follow. Lastly, a learned potential tried 266 hops, turns and uptakes, in search of a lower route, with any minima that the terrace's symmetry or an exchange of like atoms relates taken as one. That gave none that DFT confirmed as clearly lower.", "zero_point_terms": "They are harmonic, from the vibrations of 8 atoms at and around the reacting bonds, with all the others held.", "warnings": "The optimiser's points go through the program's interface for dynamics, which can warn of a trajectory's energy whenever the search jumps to an unrelated structure. A real change of electronic state at a given structure shows against its single point, and is then listed as a doubt."}, "known_errors": ["This sort of step hasn't been checked against measurements. In a related check of 14 measured bonds of H, O, Cl and I atoms to metals, r²SCAN+rVV10 overbound by a mean 12% (28% in the four with a halogen), where RPBE erred by 5%.", "In 25 such steps whose site and path were searched again, from other seeds and harder, the barrier moved by a mean 0.09 eV (16%). It fell by 0.1 to 0.2 eV in four, and rose by 0.1 to 0.5 eV in six. ", "Energies are electronic ones, extrapolated to no smearing, with no zero-point, thermal or entropy terms and no spin–orbit coupling. They hold for this slab and coverage, and the slab's size wasn't varied for this case.", "The adatom stands for one that a step edge, an ion or earlier etching has supplied, and the cost of making it isn't included. Real metals often etch through a thicker reacted layer, or as dimers and trimers, which weren't calculated."], "doubts": ["The leaving molecule has an open shell, for which semilocal DFT without spin–orbit coupling is less sure. That bears only on the energies to the gas."], "reacting_bonds": {"mechanism_searched": "The adatom binds one more F, which may also stay bound to the terrace. The path ends at the adsorbed MoOF₂, if that has a minimum, and the desorption is then given only as an energy.", "bonds_to_form": ["Mo65–F68"], "bonds_free_to_break_or_stay": ["Mo55–F68", "Mo51–F68"]}, "outcome": "One saddle was found on the path. The step's largest rise is from the surface before the step to the products apart. At the path's end the new ligand is on 1 terrace atom.", "values": [{"quantity": "barrier", "definition": "The energy of the saddle less that of the surface before the step.", "eV": {"r²SCAN+rVV10": 0.89, "rev-vdW-DF2": 0.81, "RPBE": 0.66, "r²SCAN+rVV10 in VASP": 0.89}, "agreement": "The slab's 2 methods with dispersion span 0.08 eV, or 9% of r²SCAN+rVV10's value.", "zero_point_term_to_add_eV": {"r²SCAN+rVV10": -0.02}}, {"quantity": "reverse barrier", "definition": "The energy of the saddle less that of the path's end.", "eV": {"r²SCAN+rVV10": 0.36, "rev-vdW-DF2": 0.34, "RPBE": 0.35, "r²SCAN+rVV10 in VASP": 0.36}, "agreement": "The slab's 2 methods with dispersion span 0.02 eV, or 6% of r²SCAN+rVV10's value.", "zero_point_term_to_add_eV": {"r²SCAN+rVV10": -0.03}}, {"quantity": "largest rise", "definition": "Each method's own largest rise from one state to a later one, between the reactants and the products, among the states that it calculated. In r²SCAN+rVV10 it's from the surface before the step to the products apart.", "eV": {"r²SCAN+rVV10": 5.12, "rev-vdW-DF2": 4.86, "RPBE": 3.4, "r²SCAN+rVV10 in VASP": 5.12}, "agreement": "The slab's 2 methods with dispersion span 0.26 eV, or 5% of r²SCAN+rVV10's value.", "zero_point_term_to_add_eV": {"r²SCAN+rVV10": -0.03}}, {"quantity": "reaction energy", "definition": "The energy of the products apart less that of the surface before the step. It's negative where the step releases energy. The surface after was relaxed from this path's end, and may not be in its lowest form.", "eV": {"r²SCAN+rVV10": 5.12, "rev-vdW-DF2": 4.86, "RPBE": 3.4, "r²SCAN+rVV10 in VASP": 5.12}, "agreement": "The slab's 2 methods with dispersion agree on the sign, and span 0.26 eV, or 5% of r²SCAN+rVV10's value. RPBE, without dispersion, has the same sign as r²SCAN+rVV10.", "zero_point_term_to_add_eV": {"r²SCAN+rVV10": -0.03}}, {"quantity": "reaction energy before anything leaves", "definition": "The energy of the path's end less that of the surface before the step. The path's end may not be the adsorbed product's lowest form.", "eV": {"r²SCAN+rVV10": 0.53, "rev-vdW-DF2": 0.46, "RPBE": 0.31, "r²SCAN+rVV10 in VASP": 0.53}, "agreement": "The slab's 2 methods with dispersion agree on the sign, and span 0.07 eV, or 13% of r²SCAN+rVV10's value. RPBE, without dispersion, has the same sign as r²SCAN+rVV10.", "zero_point_term_to_add_eV": {"r²SCAN+rVV10": 0.01}}, {"quantity": "desorption energy of what leaves", "definition": "The energy of the products apart less that of the path's end. It includes the surface's relaxation afterwards, and no barrier to it was searched for. The path's end may not be the adsorbed product's lowest form.", "eV": {"r²SCAN+rVV10": 4.59, "rev-vdW-DF2": 4.4, "RPBE": 3.1, "r²SCAN+rVV10 in VASP": 4.58}, "agreement": "The slab's 2 methods with dispersion agree on the sign, and span 0.19 eV, or 4% of r²SCAN+rVV10's value. RPBE, without dispersion, has the same sign as r²SCAN+rVV10.", "zero_point_term_to_add_eV": {"r²SCAN+rVV10": -0.04}}], "rate_constants": {"about": "log₁₀ of rates in s⁻¹ over one saddle at one site, by harmonic transition-state theory. Each takes its method's energies, and r²SCAN+rVV10's quantum vibrations of the atoms that the zero-point terms cover, with those under 50 cm⁻¹ raised to that. The spread is that of the methods with dispersion. It isn't the whole error, since tunnelling, other paths, anharmonic motion and the other atoms' entropy are left out. None is given where a barrier is too low for the theory, or from a molecule that the method binds by under 3kT. They haven't been checked against measurements, and aren't rates of growth or etching.", "tables": [{"of": "From the surface before the step over the saddle. The products lie above this saddle, so the whole step can be far slower.", "rates": [{"celsius": 25, "log10_per_second": {"r²SCAN+rVV10": -1.9, "rev-vdW-DF2": -0.5, "RPBE": 2.0}, "spread_in_decades": 1.4}, {"celsius": 250, "log10_per_second": {"r²SCAN+rVV10": 4.5, "rev-vdW-DF2": 5.3, "RPBE": 6.8}, "spread_in_decades": 0.8}, {"celsius": 600, "log10_per_second": {"r²SCAN+rVV10": 8.0, "rev-vdW-DF2": 8.4, "RPBE": 9.3}, "spread_in_decades": 0.4}]}, {"of": "Backwards from the path's end over the saddle.", "rates": [{"celsius": 25, "log10_per_second": {"r²SCAN+rVV10": 7.3, "rev-vdW-DF2": 7.5, "RPBE": 7.3}, "spread_in_decades": 0.2}, {"celsius": 250, "log10_per_second": {"r²SCAN+rVV10": 9.8, "rev-vdW-DF2": 9.9, "RPBE": 9.8}, "spread_in_decades": 0.1}, {"celsius": 600, "log10_per_second": {"r²SCAN+rVV10": 11.2, "rev-vdW-DF2": 11.2, "RPBE": 11.2}, "spread_in_decades": 0.0}]}]}, "notes": ["A separate search found no form of the adsorbed product that lies more than 0.05 eV below the path's end in r²SCAN+rVV10."], "states": {"about": "All of these are r²SCAN+rVV10's, unless a key names another method. An atom's number is its place in the cell, and a bonded neighbour is any atom within about 1.3 times the sum of the covalent radii, which at a saddle can be a mere contact. Energies count from the surface before the step, with any arriving gas far away. An imaginary wavenumber is from DFT's curvature along a direction that the optimiser's model gave, so its size is a lower limit. Atoms' moments are Hirshfeld's. Where a molecule has no bound empty level, its LUMO is a state of its box. A d band's centre is taken from 10 eV below the Fermi level to 5 eV above. The dipole is the whole cell's, and is positive where its positive end is on top.", "in_order": [{"state": "the surface before the step", "is": "a minimum", "energy_eV": 0.0, "lengths_Å": {"Mo65–F68": 3.51, "Mo55–F68": 2.24, "Mo51–F68": 2.12}, "bonded_neighbours_Å": {"Mo51": "F68 2.12, 10 Mo at 2.61 to 3.18", "Mo55": "F68 2.24, 10 Mo at 2.64 to 3.16", "Mo65": "F67 1.87, O66 2.07, Mo54 2.45, Mo49 2.56, Mo50 2.81, Mo53 2.91", "F68": "Mo51 2.12, Mo55 2.24, Mo50 2.30"}, "bader_charges_e": {"Mo51": 0.17, "Mo55": 0.15, "Mo65": 0.82, "F68": -0.74}, "work_function_eV": 5.0, "d_band_centres_from_the_fermi_level_eV": {"Mo51": -0.33, "Mo55": -0.38, "Mo65": -0.06}, "dipole_e_Å": -0.11}, {"state": "the path's start", "is": "a minimum", "energy_eV": 0.0, "lengths_Å": {"Mo65–F68": 3.52, "Mo55–F68": 2.24, "Mo51–F68": 2.12}}, {"state": "the saddle", "is": "a saddle", "energy_eV": 0.89, "lengths_Å": {"Mo65–F68": 2.43, "Mo55–F68": 3.27, "Mo51–F68": 2.65}, "angles_deg": {"Mo55–F68–Mo65": 83, "Mo51–F68–Mo65": 129}, "imaginary_wavenumber_per_cm": 167, "bonded_neighbours_Å": {"Mo51": "10 Mo at 2.67 to 3.17", "Mo55": "10 Mo at 2.60 to 3.23", "Mo65": "F67 1.88, F68 2.43, O66 1.90, Mo54 2.39, Mo50 2.65, Mo49 2.88, Mo53 3.18", "F68": "Mo50 2.07, Mo65 2.43"}, "bader_charges_e": {"Mo51": 0.06, "Mo55": -0.01, "Mo65": 1.19, "F68": -0.73}, "work_function_eV": 5.13, "dipole_e_Å": -0.18, "other_bonds_since_the_reactants": "Mo52–O66 parted"}, {"state": "the path's end", "is": "a minimum", "energy_eV": 0.53, "lengths_Å": {"Mo65–F68": 2.02, "Mo55–F68": 3.77, "Mo51–F68": 3.54}, "bonded_neighbours_Å": {"Mo51": "10 Mo at 2.64 to 3.17", "Mo55": "10 Mo at 2.64 to 3.16", "Mo65": "F67 1.88, F68 2.02, O66 1.89, Mo54 2.41, Mo49 2.80, Mo50 2.85, Mo53 3.07", "F68": "Mo65 2.02, Mo50 2.14"}, "bader_charges_e": {"Mo51": -0.04, "Mo55": -0.04, "Mo65": 1.36, "F68": -0.7}, "work_function_eV": 5.16, "dipole_e_Å": -0.2, "other_bonds_since_the_reactants": "Mo52–O66 parted"}, {"state": "the surface after the step", "is": "a minimum", "bonded_neighbours_Å": {"Mo51": "10 Mo at 2.65 to 3.15", "Mo55": "10 Mo at 2.65 to 3.14"}, "bader_charges_e": {"Mo51": -0.07, "Mo55": -0.07}, "work_function_eV": 4.74, "dipole_e_Å": 0.08}, {"state": "the leaving gas", "is": "a molecule of MoOF₂", "lengths_Å": {"Mo65–F68": 1.87}, "bonded_neighbours_Å": {"Mo65": "O66 1.66, F67 1.87, F68 1.87", "F68": "Mo65 1.87"}, "bader_charges_e": {"Mo65": 2.1, "F68": -0.65}, "moments_muB": {"molecule": 2.0, "Mo65": 1.91}, "homo_lumo_gap_eV": {"r²SCAN+rVV10": 2.12}}]}, "structures": {"about": "Positions in Å of the reacting groups and the atoms that hold them, with the vacuum along +z. The minima and saddles are r²SCAN+rVV10's. The slab is periodic in its plane, so two bonded atoms may be printed a cell apart.", "the path's start": "Mo49 3.50 5.15 12.54; Mo50 2.78 7.67 12.75; Mo51 1.74 10.36 12.63; Mo52 4.61 2.62 12.68; Mo53 6.42 5.08 12.69; Mo54 5.50 7.64 12.62; Mo55 4.58 10.22 12.66; Mo65 4.57 6.39 14.51; O66 4.87 4.42 13.94; F67 4.29 7.39 16.06; F68 3.01 9.52 14.10", "the saddle": "Mo49 3.56 5.14 12.64; Mo50 2.74 7.65 12.69; Mo51 1.81 10.24 12.65; Mo52 4.56 2.50 12.58; Mo53 6.31 5.14 12.76; Mo54 5.53 7.81 12.53; Mo55 4.55 10.32 12.57; Mo65 4.52 7.06 14.55; O66 4.92 5.22 14.30; F67 4.85 8.11 16.07; F68 2.62 8.57 14.54", "the path's end": "Mo49 3.55 5.13 12.60; Mo50 2.71 7.72 12.72; Mo51 1.82 10.27 12.58; Mo52 4.56 2.52 12.58; Mo53 6.36 5.10 12.71; Mo54 5.49 7.77 12.59; Mo55 4.54 10.30 12.59; Mo65 4.62 6.77 14.61; O66 5.00 4.95 14.25; F67 5.13 7.58 16.23; F68 2.88 7.77 14.85"}, "run_times": ["search for an adatom's site with the learned potential PET-MAD and D3(BJ), 2 runs (68 atoms): 560 to 1,057 s each on 16 vCPUs (AMD EPYC).", "r²SCAN+rVV10 relaxation in our DFT code, with the learned potential PET-MAD choosing the steps, 8 runs (64 to 68 atoms): 179 to 480 s each on 16 vCPUs (AMD EPYC, Intel Xeon).", "r²SCAN+rVV10 single point in our DFT code, with a search for lower electronic states, 11 runs (64 to 68 atoms): 740 to 1,276 s each on 16 vCPUs (AMD EPYC).", "r²SCAN+rVV10 relaxations of a molecule in our DFT code, from several shapes and spins (4 atoms): 724 s on 8 vCPUs (AMD EPYC).", "search for the step's paths with the learned potential PET-MAD and D3(BJ) (68 atoms): 836 s on 16 vCPUs (Intel Xeon).", "starts for a second search with the learned potential PET-MAD and D3(BJ) (68 atoms): 209 s on 8 vCPUs (AMD EPYC).", "searches for saddles and their ends with a learned potential, and not DFT, 6 runs (68 atoms): 5 to 108 s each on one shared H100.", "single points on a second search's paths with the learned potential PET-MAD and D3(BJ) (68 atoms): 47 s on 4 vCPUs (AMD EPYC).", "r²SCAN+rVV10 search for saddles and their ends in our DFT code, with the learned potential PET-MAD choosing the steps (68 atoms): 4,990 s on 16 vCPUs (AMD EPYC).", "r²SCAN+rVV10 relaxation of a molecule in our DFT code, with the learned potential PET-MAD choosing the steps, 2 runs (4 atoms): 92 to 93 s each on 8 vCPUs (AMD EPYC).", "r²SCAN+rVV10 single point of a molecule in our DFT code, with a search for lower electronic states, 2 runs (4 atoms): 79 to 81 s each on 8 vCPUs (AMD EPYC).", "rev-vdW-DF2 single point of a molecule in our DFT code, with a search for lower electronic states (4 atoms): 61 s on 8 vCPUs (AMD EPYC).", "RPBE single point of a molecule in our DFT code, with a search for lower electronic states (4 atoms): 36 s on 8 vCPUs (AMD EPYC).", "rev-vdW-DF2 single point in our DFT code, with a search for lower electronic states, 2 runs (68 atoms): 432 to 564 s each on 16 vCPUs (AMD EPYC).", "RPBE single point in our DFT code, with a search for lower electronic states, 2 runs (68 atoms): 329 to 978 s each on 16 vCPUs (AMD EPYC, Intel Xeon).", "rev-vdW-DF2 single points on 3 structures in our DFT code, with a search for lower electronic states (68 atoms): 1,117 s on 16 vCPUs (AMD EPYC).", "RPBE single points on 3 structures in our DFT code, with a search for lower electronic states (68 atoms): 965 s on 16 vCPUs (AMD EPYC).", "r²SCAN+rVV10 force constants by finite differences in our DFT code, 4 runs (64 to 68 atoms): 877 to 1,895 s each on 16 vCPUs (AMD EPYC).", "r²SCAN+rVV10 force constants by finite differences in our DFT code (4 atoms): 272 s on 8 vCPUs (AMD EPYC).", "search for paths from an adatom's other sides with the learned potential PET-MAD and D3(BJ) (68 atoms): 995 s on 16 vCPUs (Intel Xeon).", "relaxations with a learned potential, and not DFT (68 atoms): 1 s on one shared H100.", "r²SCAN+rVV10 rough relaxation of a proposed saddle across its mode in our DFT code, with the learned potential PET-MAD choosing the steps, 2 runs (68 atoms): 184 to 445 s each on 16 vCPUs (AMD EPYC, AMD EPYC 9755)."]}